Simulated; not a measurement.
{"step": "Ru(C6H6)(chd)* → Ru(cyclo[CH2CHCHCHCHCH])(C6H6)* + H*", "covered_by": "chd*, 2 in the cell, or 1.3 a nm²", "abbreviations": {"chd": "1,3-cyclohexadiene, C6H8", "C6H6": "benzene, C6H6"}, "face": "Ru(0001)", "about": "Part of a network of reactions for the thermal atomic layer deposition of Ru on itself. The slab was cut from the crystal at rev-vdW-DF2's lattice (a = 2.711, c = 4.276 Å), and is 6.4 Å thick, with its lowest 50% of atoms held. In rev-vdW-DF2's tests of this slab with Cl, CO and an adatom, a finer k-mesh than the energies' moved an energy of adsorption by up to 0.01 eV (0.5%), a wider cell (where the site was the same) by 0.01 eV (0.6%), and more held layers by 0.07 eV (3.3%), where the percentages are of those energies' mean size.", "method": "Plane-wave PAW DFT in our DFT code. rev-vdW-DF2 made the structures and vibrations, from starts that learned potentials proposed, and r²SCAN+rVV10, optB88-vdW and RPBE are single points on those structures. optB88-vdW is close kin to rev-vdW-DF2, so their agreement shows little. RPBE has no dispersion, so it binds large fragments too weakly, to the slab and to each other. A star marks what is adsorbed. Energies are electronic, with no zero-point energy unless they say so. PET-MAD ran with D3 dispersion. The slab is Ru100, with its lowest 50 atoms held, in a cell of 1.59 nm² by 27.5 Å, with a dipole correction. Its k-mesh is 2×2 shifted for structures and 3×3 shifted for energies, which are extrapolated from a Gaussian smearing of 0.2 eV. Each energy had a search for lower electronic states. rev-vdW-DF2's also tested for a magnet, and the other methods have spin only where it found one. In a bond or a structure the slab's atoms are marked (s) and the layer's (l), and z is from the slab's highest atom under the layer alone. Atoms count as bonded within 1.22 times the sum of their covalent radii plus 0.1 Å, and hollows of different stacking aren't told apart. Wavenumbers are with the slab held still, so by the reduced mass the stretch of a bond to one of its atoms is too low, by up to about half where that atom is much the lighter. The layer is held still too, so the stretch of a heavy atom's bond to one of its light atoms can be several times too low. The layer's copies are spectators, and whatever the equation names is added to them. Every structure has that same count, which stay whole on the slab but are arranged anew, and its energy is taken against the layer alone, as its own search arranged it, which needn't be the lowest way. What is added can squeeze the spectators into the rest of a small cell, which can cost more than on a wide face at this coverage. Only a metal atom that is added, bare or in a complex, may bond to spectators, and not if one of its ligands is their like. Any other bond to one counts as another species, and so as another step. Whether such a layer would form, or last at a process's temperature, isn't tested here. Each reactant and product is at its lowest found, in a cell of its own with the whole layer. But Ru(C6H6)(chd)* was sought by landing the free molecule, so a lower form may lie behind a barrier. A path may pass through such a form, and the values still count from the given one.", "the_layer_alone_in_rev-vdW-DF2": {"copies_by_their_bonds": {"C to 1 Ru (×3); C to 2 Ru; H to 1 Ru": 2}}, "search": "The learned potential PET-MAD began 18 scans and 40 guesses with the bonds half made, tried tops in 64 further arrangements of the spectators, and refined the lowest. DFT tried 3 of its lowest paths, and a lower one may exist. Moves between sites, of the spectators too, are taken to be faster than the step.", "known_errors": ["Against 15 barriers of small molecules on Ru, Rh, Ir and NiAl, derived from measurements (three are those of functionals that match molecular beams, one of them RPBE), the mean absolute error was 0.41 eV (46% of the mean size) in rev-vdW-DF2, 0.50 (55%) in r²SCAN+rVV10, 0.35 (39%) in optB88-vdW and 0.16 (18%) in RPBE. On average rev-vdW-DF2 put the 7 from the gas 0.56 eV (77%) too low, the 5 splittings on the surface 0.29 eV (31%) too low and the 3 recombinations 0.28 eV (22%) too high. In rev-vdW-DF2, 29 differences between them of over 0.2 eV (0.87 on average) were 58% off, and 86% had the right sign. So rev-vdW-DF2 missed our pass mark (0.2 eV and 25%, with differences under 50% off and 85% right in sign). RPBE met it. Trends between faces are barely tested. No measured case had a halogen, a precursor or a large ligand, or was on Mo or a silicide.", "In all 26 whole reactions that were checked against tabulated enthalpies (of metal halides, carbonyls and RuO₄), all four methods put the way from the gaseous precursor to the film too far uphill, by a mean 1.6 to 1.9 eV a molecule (47% to 57% of the mean size). Their spread doesn't show this error, and how it's shared among the steps is unknown.", "That check is of clean faces. Among spectators only two values were checked, water's binding among O on Ru and CO's barrier to burning among O on Rh (with 0.44 of a layer, against the measured 0.5), and the mean absolute error was 0.18 eV (20% of the mean size) in rev-vdW-DF2, 0.33 (37%) in r²SCAN+rVV10, 0.18 (21%) in optB88-vdW and 0.27 (30%) in RPBE. These are too few for a pass.", "A lower arrangement may exist. A fragment that is no step's reactant has seldom had such a start.", "Of 161 random states and tops on covered faces, a search twice as long from another seed found one lower by over 0.1 eV for 29 (18%), by 1.12 eV at most, and only a higher one for 25. It found one for 1 of the 2 that had none.", "In 14 random cases with no spin in the narrower cells, VASP's r²SCAN+rVV10 gave the saddles' heights over their two ends within 0.008 eV of this program's on average (1.0% of their mean size), and 0.04 eV at worst."], "outcome": "The top is a saddle that was converged on DFT's forces, with a negative curvature along its mode. DFT relaxations from its two sides gave the structures before and after it. Those could stop at 0.05 eV/Å, so either may be a shelf and no true minimum.", "top_above_the_reactants_eV": {"covered": {"rev-vdW-DF2": 0.97, "r²SCAN+rVV10": 1.07, "optB88-vdW": 0.85, "RPBE": 0.52, "range": "0.55 eV, 65% of their mean size (0.22 eV without RPBE)"}, "clean": {"r²SCAN+rVV10": 1.35, "optB88-vdW": 1.15, "RPBE": 0.96}}, "top_above_the_free_molecule_eV": {"covered": {"rev-vdW-DF2": -0.26, "r²SCAN+rVV10": -0.45, "optB88-vdW": -0.38, "RPBE": 1.45, "range": "1.90 eV, 299% of their mean size (0.19 eV without RPBE)", "signs": "differ, but only by RPBE's"}, "clean": {"r²SCAN+rVV10": -0.8, "RPBE": 1.16}}, "rise_of_the_top_from_the_clean_face_eV": {"r²SCAN+rVV10": 0.35, "optB88-vdW": 0.12, "RPBE": 0.3, "signs": "agree"}, "rates": {"about": "By transition-state theory, at kT/h over the highest in free energy of the top and the two sides, with no tunnelling, diffusion or count of equivalent paths. Where two fragments meet, a constant is per site, and is to be multiplied by both coverages. The adsorbate's atoms vibrate harmonically on a rigid slab, with imaginary modes and those under 50 cm⁻¹ raised to that, which understates the entropy of what is loosely bound. They leave out the layer's own vibrations and the entropy of its arrangements. The products apart have no energy here, so no rise to them is counted.", "°C": [200, 300, 400], "forward": {"rev-vdW-DF2_zero_point_change_to_the_top_eV": -0.13, "rev-vdW-DF2_prefactor_over_the_top_at_300_°C_per_s": "5.8e+12", "log10_rate_constant_per_s": {"rev-vdW-DF2": [3.7, 5.3, 6.5], "r²SCAN+rVV10": [2.7, 4.5, 5.7], "optB88-vdW": [5.0, 6.4, 7.4], "RPBE": [8.6, 9.3, 9.9], "range": [5.9, 4.8, 4.2], "range_without_RPBE": [2.3, 1.9, 1.7]}}, "from_the_gas": {"about": "Of an ideal gas that is trapped at every collision, and then either leaves or takes this step, on 15 sites a nm². It assumes a free way to where the path begins, which may be a ready hole in the layer, so the real chance may be orders of magnitude lower.", "collisions_per_site_and_s_at_10_Pa": [5000.0, 4600.0, 4200.0], "log10_chance_per_collision_if_the_way_in_is_free": {"rev-vdW-DF2": [-0.9, -1.5, -1.9], "r²SCAN+rVV10": [0.0, -0.2, -0.6], "optB88-vdW": [-0.1, -0.5, -1.0], "RPBE": [-19.1, -16.5, -14.7], "range": [19.1, 16.3, 14.1], "range_without_RPBE": [0.9, 1.3, 1.3]}}}, "in_rev-vdW-DF2": {"apart": {"Ru(C6H6)(chd)*": "C to 1 Ru (×5)", "H*": "H to 3 Ru"}, "along_the_path": {"before": {"eV_against_the_top_on_the_structures_mesh": -0.5, "parting_C8–H10_Å": 1.14, "bonded": "no bond to the slab"}, "top": {"eV_against_the_top_on_the_structures_mesh": 0.0, "parting_C8–H10_Å": 1.57, "bonded": "C to 1 Ru; H to 1 Ru"}, "after": {"eV_against_the_top_on_the_structures_mesh": -0.6, "parting_C8–H10_Å": 2.65, "bonded": "C to 1 Ru; H to 1 Ru; H to 3 Ru"}}, "at_the_top": {"bonds_to_the_slab_Å": {"C8–Ru(s)": [2.3], "H10–Ru(s)": [1.7]}, "own_bonds_Å": {"Ru1–C2": 2.14, "Ru1–C4": 2.13, "C2–C4": 1.43, "Ru1–C6": 2.17, "C4–C6": 1.44, "C6–C8": 1.51, "C8–C11": 1.52, "Ru1–C14": 2.17, "C2–C14": 1.44, "C11–C14": 1.51, "Ru1–C16": 2.24, "Ru1–C18": 2.24, "C16–C18": 1.42, "Ru1–C20": 2.24, "C18–C20": 1.42, "Ru1–C22": 2.22, "C20–C22": 1.43, "Ru1–C24": 2.25, "C22–C24": 1.42, "Ru1–C26": 2.21, "C16–C26": 1.43, "C24–C26": 1.42}, "bader_charge_e": -0.15, "bader_charges_e": {"Ru1": 0.64, "C2": -0.11, "C4": -0.12, "C6": -0.11, "C8": -0.13, "C11": 0.05, "C14": -0.11, "C16": -0.08, "C18": -0.09, "C20": -0.1, "C22": -0.08, "C24": -0.08, "C26": -0.07}, "work_function_eV": {"the_layer_alone": 4.05, "with_it": 3.59}, "wavenumbers_cm-1": "877i 20 34 42 53 62 110 130 142 165 245 297 340 348 370 376 398 417 431 458 532 551 573 600 603 616 634 770 789 814 823 838 848 853 874 891 897 907 911 928 965 968 984 988 990 998 1008 1045 1084 1105 1113 1120 1123 1167 1201 1233 1289 1305 1340 1353 1375 1392 1409 1414 1419 1476 1485 1669 2629 2774 2838 2962 2984 2999 3021 3058 3072 3074 3079 3088 3094", "to_the_nearest_spectators_Å": ["H9–H(l) 2.61", "C18–H(l) 3.00"]}}, "notes": ["In RPBE the reactant lies above the free molecule at this structure, so barriers and rates from that state mean little there."], "doubts": ["The barrier to getting through the layer from the gas has no estimate here, and may be what limits this step."], "run_times": ["a search for a fragment's layers with the learned potential PET-MAD (226 atoms): 4,389 s on 16 vCPUs (AMD EPYC).", "anneals by molecular dynamics, and relaxations with a learned potential, and not DFT (128 atoms): 90 s on one shared H100.", "relaxations with a learned potential, and not DFT (128 atoms): 2 s on one shared H100.", "rev-vdW-DF2 relaxation of a slab in our DFT code, 5 runs (128 atoms): 242 to 622 s each on 16 vCPUs (AMD EPYC, Intel Xeon).", "rev-vdW-DF2 single point on a slab in our DFT code, with a search for lower electronic states, 4 runs (128 to 155 atoms): 126 to 1,861 s each on 16 vCPUs (AMD EPYC, Intel Xeon).", "a search for a fragment's poses with the learned potential PET-MAD (127 atoms): 364 s on 16 vCPUs (AMD EPYC).", "a search for a step's saddles with the learned potential PET-MAD, 2 runs (127 to 155 atoms): 2,531 to 4,452 s each on 16 vCPUs (AMD EPYC, Intel Xeon).", "a search for a fragment's poses among spectators with the learned potential PET-MAD (155 atoms): 786 s on 16 vCPUs (AMD EPYC).", "rev-vdW-DF2 search for a saddle and its ends in our DFT code, with the learned potential PET-MAD choosing the steps (155 atoms): 3,438 s on 16 vCPUs (Intel Xeon).", "r²SCAN+rVV10 single point on a slab in our DFT code, with a search for lower electronic states, 2 runs (128 to 155 atoms): 457 to 700 s each on 16 vCPUs (AMD EPYC).", "optB88-vdW single point on a slab in our DFT code, with a search for lower electronic states, 2 runs (128 to 155 atoms): 143 to 163 s each on 16 vCPUs (AMD EPYC).", "RPBE single point on a slab in our DFT code, with a search for lower electronic states, 2 runs (128 to 155 atoms): 128 to 217 s each on 16 vCPUs (AMD EPYC, Intel Xeon).", "rev-vdW-DF2 force constants of an adsorbate by finite differences in our DFT code, 5 runs (155 atoms): 1,171 to 8,241 s each on 16 vCPUs (AMD EPYC, Intel Xeon)."]}